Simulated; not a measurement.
{"formula": "Cs2LiYCl6", "space_group": "Fm-3m", "property": "refractive index and optical absorption", "method": {"name": "r²SCAN+rVV10 by independent particles, moved to HSE06's gap, without excitons, local fields, phonons or spin–orbit coupling", "program": "dft", "known_error": "In our tests on 54 crystals with direct gaps over 1.2 eV, it missed the refractive index measured below the gap by 3% on average, while Abbe numbers were about a quarter too high, and absorption near the edge was often only half the measured."}, "notes": ["The onsets rest on HSE06's gap, which is too narrow in such halides, and leave out excitons, which lower a real edge and so take back part of that error. In our tests on five, that gap lay from 1.5 eV under the measured edge of absorption to 0.3 above it.", "The remaining notes are on the crystal's structure and ground state.", "The gap of a halide in r²SCAN+rVV10 is typically 25 to 35% too narrow, by our tests."], "values": {"refractive_index_at_long_wavelengths": 1.72, "electronic_permittivity": 2.95, "refractive_index_at_589_nm": 1.74, "abbe_number": 45, "onset_of_direct_absorption_at_1_per_μm_eV": 6.5, "onset_above_band_gap_eV": 0.17, "onset_of_direct_absorption_at_10_per_μm_eV": 6.66, "direct_absorption_at_589_nm_per_μm": 0, "efficiency_of_an_ideal_solar_cell_0.5_μm_thick_by_direct_absorption_percent": 0.0}, "measured": ["Measured: refractive index 1.81 (at 305 nm)."], "structure": {"cell": {"a": 10.387}, "sites": [["Cs", "8c", 0.25, 0.25, 0.25], ["Li", "4a", 0, 0, 0], ["Y", "4b", 0.5, 0.5, 0.5], ["Cl", "24e", 0.2474, 0, 0]], "relaxed_in": "r²SCAN+rVV10", "starting_structure": "a measured one from the Crystallography Open Database"}, "ground_state": {"method": "r²SCAN+rVV10", "program": "dft", "energy_above_hull_meV_per_atom": 0, "magnetic_order": "none"}, "notes_on_the_results": {"notes": ["Every transition is moved up by 0.91 eV, which makes the least direct gap 6.33 eV, as in HSE06. That is also its band gap.", "The transition across r²SCAN+rVV10's least direct gap, at Γ, is forbidden or nearly so: its Kane energy 2|p|²/m is under 0.01 eV. The first transition at that point whose mean Kane energy is 1 eV or more lies 0.22 eV higher.", "Up to 13 eV, the mean ε₂, smoothed, has peaks of 4.1 at 7.1 eV and 5.8 at 9.5 eV."]}, "run_times": {"this_property": ["HSE06 single point with band energies (10 atoms, 3×3×3 k-mesh, bands at 3 k-points): 13 s on 16 vCPUs (AMD EPYC).", "r²SCAN+rVV10 single point with independent-particle optics, 2 runs (10 atoms, 4×4×4 k-mesh): 12 s (1 k-point for the optics, 33 empty bands) and 80 s (56 empty bands) on 4 vCPUs (AMD EPYC).", "Together these used 9.6 vCPU-minutes."]}}